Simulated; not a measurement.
{"material": "amorphous In₈₂W₁₈ oxide", "nominal_atomic_percent": {"In": 29.6, "O": 63.9, "W": 6.5}, "how_its_cells_were_made": "The learned potential PET-MAD-S 1.6 cooled 6 melts of about 101 atoms (starting temperature 3000 to 3600 K) at 65 to 210 K/ps, with its pressure corrected to DFT's, to 45% of their starting temperature, and then to 300 K in a few ps. VASP, in r²SCAN+rVV10 without spin, then relaxed each glass's atoms and volume at 0 K. Springs kept the hot anions from pairing. So fast a quench leaves more disorder than a real glass has, and the composition may really crystallise or unmix.", "remarks": ["Some of these results are doubtful; see the notes after them."], "cell": "Number 5 of 5. One cell's values scatter about the glass's.", "atoms_in_the_cell": {"In": 30, "O": 63, "W": 6}, "structure": {"method": "A learned potential's quench, last relaxed in r²SCAN+rVV10 by our DFT code.", "cubic_cell_side_angstrom": 11.037, "positions_angstrom": {"In": [[8.07, 7.41, 6.07], [1.2, 3.92, 1.42], [9.92, 3.22, 10.34], [4.74, 8.18, 6.01], [7.45, 0.1, 10.07], [10.97, 8.53, 1.11], [2.1, 8.33, 4.16], [4.41, 4.09, 10.8], [5.4, 10.71, 3.37], [2.88, 10.09, 0.91], [0.23, 2.58, 4.48], [6.25, 5.2, 3.92], [6.78, 3.14, 8.78], [10.69, 1.19, 7.15], [3.34, 8.64, 8.9], [1.27, 0.83, 9.97], [5.77, 8.44, 0.43], [5.0, 2.79, 5.55], [8.19, 1.97, 4.07], [4.67, 0.5, 8.8], [8.14, 8.28, 2.63], [10.55, 10.1, 4.55], [2.53, 5.05, 4.53], [0.97, 6.17, 9.64], [7.5, 10.77, 6.54], [5.75, 5.73, 7.75], [0.17, 9.05, 7.56], [2.93, 0.04, 5.83], [10.18, 0.5, 1.41], [3.8, 2.41, 2.64]], "O": [[9.56, 10.59, 6.33], [3.96, 9.93, 7.39], [5.86, 4.86, 9.64], [8.81, 1.24, 0.02], [8.47, 2.96, 2.17], [6.25, 9.03, 2.37], [4.01, 0.37, 1.92], [9.85, 2.76, 8.29], [8.43, 9.65, 8.99], [0.82, 10.46, 0.54], [0.25, 4.12, 6.03], [9.24, 8.25, 4.45], [7.03, 0.34, 4.6], [0.57, 6.51, 4.37], [1.46, 2.14, 8.22], [5.74, 10.05, 10.05], [3.29, 6.9, 5.02], [6.17, 6.38, 5.71], [6.76, 0.95, 1.85], [6.81, 3.34, 4.67], [2.32, 5.66, 2.38], [3.94, 9.61, 4.61], [6.17, 1.85, 10.41], [2.28, 4.76, 8.43], [1.51, 7.82, 8.52], [3.79, 8.36, 10.91], [7.9, 6.24, 3.29], [10.18, 7.55, 10.11], [3.85, 2.6, 9.34], [4.4, 4.22, 3.88], [0.11, 10.84, 8.61], [7.96, 3.63, 10.64], [3.02, 8.38, 2.22], [6.81, 0.98, 8.07], [7.49, 6.85, 8.29], [7.87, 4.24, 7.34], [9.21, 5.62, 5.54], [1.8, 3.23, 3.34], [4.45, 7.27, 7.86], [0.65, 9.33, 3.03], [3.01, 10.79, 9.9], [5.72, 3.52, 1.53], [10.01, 6.94, 2.18], [2.84, 3.56, 6.01], [5.04, 3.78, 7.37], [1.03, 0.97, 5.53], [9.23, 9.63, 1.45], [0.32, 2.09, 0.41], [3.02, 3.09, 0.88], [4.23, 1.3, 4.35], [10.07, 0.96, 3.44], [1.45, 7.4, 0.37], [1.23, 9.41, 5.8], [9.56, 7.87, 7.52], [3.01, 5.7, 10.71], [6.69, 8.96, 6.2], [0.13, 4.77, 10.94], [7.61, 7.76, 10.87], [4.92, 6.53, 1.39], [9.47, 2.47, 5.74], [3.9, 1.49, 7.05], [10.33, 5.33, 8.27], [10.38, 4.38, 3.24]], "W": [[2.9, 3.22, 7.84], [3.13, 6.79, 1.2], [8.59, 7.89, 9.31], [9.98, 6.03, 3.76], [7.14, 2.5, 1.02], [9.72, 4.28, 7.0]]}}, "density": {"method": "The volume that VASP's r²SCAN+rVV10 gave after the learned potential's quench.", "known_error": "It was 4% from the measured density (root mean square) in 45 oxide glasses and dense films.", "g_per_cm3": 6.86}, "thermal_conductivity": {"method": "Calculated by the harmonic theory of Allen and Feldman, in r²SCAN+rVV10 without spin, by our plane-wave PAW DFT code. That relaxed the cell's atoms again at its volume, to 0.003 eV/Å, and found its force constants by perturbation theory, at 500 eV and Γ. They were interpolated to 4×4×4 wavevectors, with the long-ranged forces of the Born charges. A mode's diffusivity sums its couplings to the others by the heat flux, and we gave that sum's delta function a Gaussian's standard deviation of 0.97 meV, which is four spacings of the lower half of the modes. The modes have Bose–Einstein statistics, and the structure is frozen at every temperature. Anharmonicity, the long free paths of sound waves, any electrons' heat and a film's interfaces are left out.", "known_error": "It usually reads low, and it failed its check on films. For about 55 bulk oxide glasses at room temperature, it gave a median 0.8 of the measured value, and 0.65 to 1.1 for eight in ten. About a quarter of those were measured as diffusivities, which we multiplied by our own heat capacities. For 19 oxide and nitride films the median was 0.8 too, but that range was 0.5 to 1.6, and it predicted the changes between one laboratory's films no better than assuming none. In–Zn and In–Ga–Zn oxides read 0.45 to 0.75, and no oxide of Hf or Zr could be checked. Other temperatures are nearly unchecked, and the cold values can be much lower still, as Si₃N₄'s was at 100 K.", "at_300_k_w_per_m_k": 0.675, "along_x_y_and_z_at_300_k_w_per_m_k": [0.698, 0.655, 0.671], "by_temperature_w_per_m_k": {"100 K": 0.401, "150 K": 0.511, "200 K": 0.586, "250 K": 0.638, "300 K": 0.675, "400 K": 0.72, "500 K": 0.744, "600 K": 0.759}}, "dielectric_response": {"method": "Perturbation theory in r²SCAN+rVV10 by our DFT code, on a shifted 2×2×2 mesh, with the ions' part from the harmonic modes at Γ. One soft mode can dominate that part in a cell.", "known_error": "These weren't themselves checked against measurements. In 356 oxide cells both constants were a median 2% above those of a method in VASP, whose static constant erred by about 25% against measured oxides. That one was 1.6 to 1.8 times too high for five of nine films with much La or Zr, and only 0.4 to 0.6 of the four highest measured constants, those of Nb₂O₅, SrTa₂O₆, LaLuO₃ and a bismuth borate.", "electronic_dielectric_constant": 4.37, "static_dielectric_constant": 18.3, "mean_born_charges_e": {"In": 3.35, "O": -2.16, "W": 5.97}}, "notes_on_the_results": {"remarks": ["1 of the 6 melts showed Bragg peaks at first, and ended amorphous only when cooled again, faster.", "1 of the 6 melts ended with crystallites or stacked layers, and is left out."]}, "run_times": ["r²SCAN+rVV10 relaxation, perturbation theory with a field and Allen–Feldman sums in our DFT code (99 atoms): 637 s on 16 vCPUs (AMD EPYC)."]}